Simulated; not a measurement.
{"formula": "CuCrHfS4", "space_group": "Cm", "property": "orbital make-up of the electronic states", "method": {"name": "r²SCAN, with Löwdin's projections of the states", "program": "our DFT code", "known_error": "In our tests on 61 crystals, our DFT code and VASP agreed within 0.05 eV on a centre and 1 point on a share nine times in ten, but another choice of orbitals often changes a share by 10 to 60% of itself, and typically moves a centre by 0.1 eV, or by 0.3 for an early metal's d and 0.7 for a metal's p."}, "notes": ["Our DFT code projects the states on free atoms' orbitals, made orthogonal by Löwdin's method, and our own script averages over energy, so counts and shares are approximate.", "A shell's centre is the mean energy of the middle 80% of its filled states, over all its element's atoms, and its marks are the means around their 10% and 90% points. Its count includes its share of the bonds, so a formally empty shell has one too.", "The shares of the highest filled and the lowest empty state are means over any states that are degenerate with them. Those within 0.3 eV can differ, since a flatter band nearby can outweigh that state.", "The rest of the states lies in shells that aren't named, such as most elements' outer s, or in no orbital, as between the atoms. Most metals' empty p shells aren't projected on, so their neighbours' counts and shares take in part of that weight.", "These states are calculated without spin–orbit coupling, which would split Hf 5d.", "The remaining notes are on the crystal's structure and ground state.", "r²SCAN can choose the wrong magnetic order, or give one to a crystal that really has none."], "caution": "The crystal's structure or ground state is in some doubt; see the notes after the results.", "structure": {"cell": {"a": 12.552, "b": 3.58, "c": 6.156, "beta": 98.79}, "sites": [["Cu", "2a", 0, 0, 0], ["Cr", "2a", 0.2176, 0, 0.0652], ["Hf", "2a", 0.712, 0, 0.5598], ["S", "2a", 0.0974, 0, 0.7065], ["S", "2a", 0.3253, 0, 0.4252], ["S", "2a", 0.5968, 0, 0.1838], ["S", "2a", 0.8229, 0, 0.9456]], "relaxed_in": "r²SCAN", "starting_structure": "a calculated one from the Alexandria database"}, "values": {"filled_shells": {"Cu 3d": {"electrons_per_atom": 9.7, "centre_eV": -1.81, "lower_mark_eV": -3.9, "upper_mark_eV": -0.7}, "Cr 3d": {"electrons_per_atom": 4.7, "centre_eV": -2.49, "lower_mark_eV": -5.5, "upper_mark_eV": -0.9}, "Hf 5d": {"electrons_per_atom": 2.6, "centre_eV": null, "lower_mark_eV": null, "upper_mark_eV": -1.6}, "S 3p": {"electrons_per_atom": 4.7, "centre_eV": -3.4, "lower_mark_eV": -5.4, "upper_mark_eV": -1.1}}, "shares_within_0.3_eV_of_the_valence_band_top_percent": {"S 3p": 52, "Cu 3d": 35, "Cr 3d": 8, "Hf 5d": 2, "the rest": 3}, "shares_within_0.3_eV_of_the_conduction_band_bottom_percent": {"Cr 3d": 40, "Hf 5d": 28, "S 3p": 19, "Cu 3d": 2, "the rest": 10}, "shares_of_the_highest_filled_state_percent": {"S 3p": 69, "Cu 3d": 28, "Hf 5d": 1, "the rest": 2}, "shares_of_the_lowest_empty_state_percent": {"Hf 5d": 58, "Cr 3d": 16, "S 3p": 14, "Cu 3d": 2, "the rest": 11}}, "ground_state": {"method": "r²SCAN", "program": "our DFT code", "energy_above_hull_meV_per_atom": 53, "magnetic_order": "antiferromagnetic"}, "notes_on_the_results": {"notes": ["Part of Hf 5d lies far down, among the s bands, which pull its lower mark down to −12.3 eV, and can pull its centre too, which comes out at −4.46 eV, so neither is given as a value.", "Energies are from the valence-band top, and states are counted down to −12 eV, or −17 for Cr 3d, Hf 5d and S 3p. A shell may have gaps between its marks, so its centre is a mean and needn't be a level. Weight in a distant band can pull a mark far out, and the centre too.", "The remaining notes are on the crystal's structure and ground state.", "The crystal lies 53 meV per atom above another structure of this formula, one from the Materials Project in space group Imma.", "Without a U, the gap in r²SCAN of a compound with moments on an open d shell can be several times too narrow."]}, "run_times": {"this_property": ["Our DFT code, r²SCAN single point with density of states (14 atoms, 7×7×7 k-mesh, 16×16×16 k-mesh for the density of states, spin-polarised): 5.8 min on 16 vCPUs (AMD EPYC)."]}}